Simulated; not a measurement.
{"formula": "RbGeVI6", "space_group": "P312", "property": "relaxed structure and formation energy", "method": {"name": "r²SCAN+U+rVV10 (U = 1 eV on V)", "program": "our DFT code", "known_error": "On oxides and halides with a U in our tests, it missed measured formation enthalpies by 0.03 eV per atom and volumes by 2% on average. Its competing phases and elements may have used any of our builds. Put on one zero, their energies agreed within 0.13 meV per atom in nine of ten, but about one magnetic run in fifty ended in another state."}, "notes": ["A learned potential took the relaxation's first steps, and DFT finished it. No distortion of lower symmetry was looked for, except any that an order of spins or orbitals brings, so the crystal may be unstable against one.", "The values with spin–orbit coupling rest on a further run, with no atom moved and the spins started along c. All the others leave it out. In our tests on six compounds, our DFT code and VASP differed by 0.01 eV per atom on average in the coupling's effect on the formation energy.", "The hull is built from a list of measured and predicted phases of these elements, in the same method. Most of those were relaxed by a learned potential and then loosely by DFT, which in a few left the potential's cell as it was.", "The energies of the metals with a U, and of O₂, F₂ and Cl₂, each have a shift that is fitted to measured formation enthalpies.", "Our list of phases has no other structure of this formula, so none was compared.", "In our tests on five chlorides and bromides, the gap in r²SCAN with a U was up to 1.5 eV too narrow.", "With spin–orbit coupling a gap in r²SCAN+U+rVV10 is usually too narrow, so it needn't be nearer the real one than the gap without.", "r²SCAN+U+rVV10 can choose the wrong magnetic order, or give one to a crystal that really has none."], "caution": "Some of these results are doubtful; see the notes after them.", "structure": {"cell": {"a": 7.433, "c": 7.862}, "sites": [["Rb", "1a", 0, 0, 0], ["Ge", "1d", "1/3", "2/3", 0.5], ["V", "1f", "2/3", "1/3", 0.5], ["I", "6l", 0.3758, 0.0183, 0.2923]], "relaxed_in": "r²SCAN+U+rVV10 (U = 1 eV on V)", "before_relaxation": {"source": "a calculated one from the Alexandria database", "space_group": "P312", "cell": {"a": 7.519, "c": 8.191}, "sites": [["Rb", "1a", 0, 0, 0], ["Ge", "1d", "1/3", "2/3", 0.5], ["V", "1f", "2/3", "1/3", 0.5], ["I", "6l", 0.3783, 0.0203, 0.3026]]}}, "values": {"formation_energy_eV_per_atom": -0.698, "energy_above_hull_meV_per_atom": 80, "band_gap_eV": 0.45, "gap_is_direct": true, "least_direct_gap_eV": 0.45, "density_g_per_cm3": 4.28, "volume_Å3_per_atom": 41.8, "magnetic_order": "ferromagnetic", "kind_of_order_is_decided_in_this_method": false, "net_moment_μB_per_formula_unit": 2.0, "formation_energy_with_spin_orbit_eV_per_atom": -0.684, "band_gap_with_spin_orbit_eV": 0.34, "dimensions_of_bonding": 3, "is_polar": false, "nearest_neighbours_Å": {"V–I": 2.79, "Ge–I": 2.96, "Rb–I": 3.57}, "neighbours": {"Rb": "6 I at 3.57 Å [RbI₆ octahedron, angles 83 to 100°]", "Ge": "6 I at 2.96 Å [GeI₆ octahedron, angles 80 to 96°]", "V": "6 I at 2.79 Å [VI₆ octahedron, angles 87 to 96°]", "I": "1 V at 2.79 Å, 1 Ge at 2.96 Å (V–I–Ge 97°) and 1 Rb at 3.57 Å"}, "lowest_mixture_of_other_formulas": [{"formula": "VI2", "space_group": "P-3m1", "share_of_atoms": 0.333, "formation_energy_eV_per_atom": -0.774, "structure_is_from": "the Materials Project"}, {"formula": "GeI4", "space_group": "Pa-3", "share_of_atoms": 0.278, "formation_energy_eV_per_atom": -0.298, "structure_is_from": "the Materials Project"}, {"formula": "Rb4GeI6", "space_group": "R-3c", "share_of_atoms": 0.204, "formation_energy_eV_per_atom": -1.338, "structure_is_from": "Alexandria"}, {"formula": "RbGeI3", "space_group": "P2_12_12_1", "share_of_atoms": 0.185, "formation_energy_eV_per_atom": -0.89, "structure_is_from": "the Materials Project"}], "energy_above_that_mixture_meV_per_atom": 80}, "notes_on_the_results": {"notes": ["Through its 6 I, Ge shares edges with 3 V. Through its 6 I, V shares edges with 3 Ge. That count leaves out Rb.", "The formation energy is relative to bcc Rb, diamond Ge, V's fitted energy and solid I₂.", "The magnetic order is undecided, since the lowest states are too close to rank with confidence.", "Occupations of the d shells' natural orbitals, out of 1 for each spin, with U = 1 eV on V: V, majority 0.99 × 2, 0.35, 0.34, 0.23 and minority 0.23 × 2, 0.08, 0.05 × 2.", "The electrons with a U may settle in several states, and this is the lowest that a search found in this cell. The orbitals with a U have less symmetry than the starting structure, and the atoms were free to follow.", "The band gap is direct, at a point near k = (0.27, −0.13, 0.43). Both edges of the gap belong to the majority spin. The conduction bands are as low at a point near k = (0.2, −0.1, 0.07), to within 0.01 eV. Here k is in the reciprocal axes of the conventional cell.", "Spin–orbit coupling changes the gap by at most a third, and on average narrows the direct gaps by under a third of the least one, so the bands are taken not to be inverted by it."]}, "run_times": {"relaxation_and_ground_state": ["The learned potential PET-OMat, first guess at the structure, which DFT may not use (9 atoms): 6 s on 4 vCPUs (AMD EPYC).", "Our DFT code, r²SCAN+U+rVV10 single point, 16 runs (9 atoms): from 25 s (36 k-points, light settings) to 2.5 min (3×3×3 k-mesh, spin-polarised) on 4 vCPUs (Intel Xeon), summing to 15 min.", "Our DFT code, r²SCAN+U+rVV10 single point, 5 runs (spin-polarised): from 10 s to 27 s (both of those: 18 atoms, 20 k-points, light settings) on 16 vCPUs, summing to 92 s.", "Our DFT code, r²SCAN+U+rVV10 search for the lowest filling of the orbitals, 3 runs (9 atoms, spin-polarised, light settings): from 67 s (8 k-points) to 10 min (2×2×2 k-mesh) on 4 vCPUs (Intel Xeon), summing to 18 min.", "Our DFT code, r²SCAN+U+rVV10 relaxation, 5 runs (spin-polarised): from 20 s (9 atoms, 108 k-points, 2 steps) to 2.5 min (9 atoms, 60 k-points, 6 steps) on 16 vCPUs, summing to 6.2 min.", "Our DFT code, r²SCAN+U+rVV10 single point with band energies, 4 runs (9 atoms, spin-polarised): from 15 s (108 k-points, bands at 36 k-points) to 65 s (108 k-points, bands at 30 k-points) on 16 vCPUs, summing to 2.5 min.", "Our DFT code, r²SCAN+U+rVV10+SOC single point with band energies, 2 runs (9 atoms, 36 k-points): 2.0 min (bands at 19 k-points) and 2.3 min (with a search for the band edges over many further k-points) on 16 vCPUs (Intel Xeon).", "Together these used 6.1 vCPU-hours."]}}